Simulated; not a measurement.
{"film": "amorphous Sc₂O₃", "guest": "Zn", "method": "Plane-wave PAW DFT in our DFT code, at Γ, in fixed periodic cells with one added atom of the guest. Many starts were proposed by a learned potential, and r²SCAN found every structure here, with a cutoff of 330 eV, coarse grids and a held total spin. Energies are single points at those structures, with a free spin and the program's search for lower electronic states, in r²SCAN, r²SCAN+rVV10 and PBEsol at 570 eV, and in HSE06 and DD-PBE0 at 510 eV. (The cutoffs are smooth, and the program's warnings quote their upper ends, 10% higher.) Another method may prefer another site, spin or path than r²SCAN's. DD-PBE0 is PBE0 with 1/ε∞ of exact exchange, here 0.23. A full shell with a wide gap was tested for a magnetic state only in r²SCAN. There is no spin–orbit coupling, and no thermal or zero-point term. A cell's highest filled and lowest empty Kohn–Sham levels are given where they lie at the guest, shifted for its images, which can put them outside the gap.", "cells": "The film is modelled by 6 periodic cells, with no surface, which were chosen from 11 for a low energy and a wide gap. First the learned potential PET-MAD-S 1.6 quenched them from the melt at a median rate of about 300 K/ps, with springs to keep hot anions from pairing. r²SCAN, in an earlier build of our DFT code, then aged each by keeping whichever of over 100 local disturbances lowered it, and r²SCAN+rVV10 relaxed it to zero stress. This record uses 2 of them.", "check_against_measurements": "We found no measured energy of solution or charge level to check these against. Ten ions' bonds in silica, two silicate glasses and As₂Se₃ were a mean of 3.7% from those in X-ray absorption, and mostly too long, which missed our mark of 3%. The measured ions have compensating charges nearby, which these lack, and six are in a glass of another composition.", "known_errors": "Cells scatter by a median 0.14 eV, and in 10 trials another seed's first search moved the stablest energy by a mean of 0.15 eV (each about 6% of a typical one), and at worst by 0.65 eV. In cells four times as large, 9 energies at charge +1 moved by a mean of 0.02 eV (about 1%), 16 at +2 by 0.10 eV (2%), and 10 at higher charges by 0.25 eV (5%), and at worst by 0.53 eV. About a tenth of charged sites have a potential that is centred away from the guest, and can be further off. VASP's r²SCAN, at the same structures, differed from 21 energies of solution by a mean of 0.04 eV (1.5%). A search twice as hard found a site over 0.1 eV lower for 16 of 81 charges, and ended that much higher for 3. Real films have rarer and deeper sites, and other defects, than a few small cells do, and their density may differ.", "film_alone": {"atoms_in_a_cell": {"O": 63, "Sc": 42}, "density_g_per_cm3": 3.88, "r²SCAN_permittivity_at_Γ_as_a_median_of_three_cells": {"static": 20.17, "optical": 4.29}, "gap_at_Γ_eV": {"r²SCAN": 4.35, "r²SCAN+rVV10": 4.34, "PBEsol": 3.83, "HSE06": 5.58, "DD-PBE0": 6.14}}, "definitions": "An energy of solution is that of moving one atom from its own crystal (hcp Zn, relaxed in each semilocal method on a dense mesh), or from the vacuum, to the lowest site found in a cell. Any electrons go to or from the middle of that method's gap. A real contact sets another Fermi level, and each eV higher adds the charge × 1 eV, so a negative energy needn't mean that the metal dissolves. A charge is the whole cell's, and needn't be the guest's oxidation state. Its images are corrected by Kumagai and Oba's scheme. Charges from 0 to +2 were tried. A learned potential relaxed over 100 starts in a cell, in its voids and its bonds, and at each charge r²SCAN relaxed the lowest few and some others. In cell 1 r²SCAN also started from low sites found there for Co, Rh and Ag. In cell 2 r²SCAN also started from low sites found there for Ir, Au and Ag. The guest replaces no atom, so a slow reaction with the film could end lower. A charge has values only if r²SCAN leaves no loose electron, hole or spin in the film in at least half of the cells, though the film's own bonds may take up or give a pair of electrons. A level under 0 or over the gap lies in a band. Two of the film's atoms count as bonded up to 0.33 Å over their covalent radii's sum, unless both are Si, Ge, B or P and they share two or more N, O or C neighbours. A bond is listed as broken or made only if their distance also changes by over 0.5 Å, and a metal's contacts with metals, Si or Ge aren't listed.", "stablest_charge_at_mid-gap": {"r²SCAN": "+2", "r²SCAN+rVV10": "+2", "PBEsol": "+2", "HSE06": "+2", "DD-PBE0": "+2"}, "mean_charge_levels_over_the_valence_edge_eV": {"r²SCAN": {"+2/0": 3.35}, "r²SCAN+rVV10": {"+2/0": 3.33}, "PBEsol": {"+2/0": 2.93}, "HSE06": {"+2/0": 4.12}, "DD-PBE0": {"+2/0": 4.39}}, "methods_agree_on": {"the_stablest_charge": true, "the_sign_from_its_crystal": true, "the_sign_from_the_free_atom": true}, "by_charge": {"0": {"mean_from_its_crystal_eV": {"r²SCAN": 2.22, "r²SCAN+rVV10": 2.07, "PBEsol": 2.0}, "mean_from_the_free_atom_eV": {"r²SCAN": 0.74, "r²SCAN+rVV10": 0.38, "PBEsol": 0.42, "HSE06": 1.27, "DD-PBE0": 1.26}, "r²SCAN_lowest_sites": {"cell 1": {"film's_bonds_changed": {"broken": {"Sc–O": 3}, "made": {"Sc–O": 2}}, "neighbours_Å": "O 1.95, O 2.15, Sc 2.72, Sc 2.74, Sc 2.85", "guest's_Bader_charge_e": 0.2, "cell's_moment_μB": 0, "highest_filled_level": {"over_the_film's_valence_edge_eV": 2.22, "share_on_the_guest": 0.34}}, "cell 2": {"from_its_crystal_eV": 2.2, "film's_bonds_changed": {"broken": {"Sc–O": 5}, "made": {"Sc–O": 5}}, "neighbours_Å": "O 1.95, O 1.95, O 2.27, Sc 2.73, Sc 3.22", "guest's_Bader_charge_e": 0.28, "cell's_moment_μB": 0, "highest_filled_level": {"over_the_film's_valence_edge_eV": 2.51, "share_on_the_guest": 0.35}}}}, "+1": {"mean_from_its_crystal_eV": {"r²SCAN": 1.42, "r²SCAN+rVV10": 1.27, "PBEsol": 1.35}, "mean_from_the_free_atom_eV": {"r²SCAN": -0.06, "r²SCAN+rVV10": -0.42, "PBEsol": -0.24, "HSE06": 0.36, "DD-PBE0": 0.37}, "r²SCAN_lowest_sites": {"cell 1": {"charge_correction_in_that_eV": 0.1, "film's_bonds_changed": {"broken": {"Sc–O": 3}, "made": {"Sc–O": 1}}, "neighbours_Å": "O 1.91, O 1.95, O 1.98, O 2.04", "guest's_Bader_charge_e": 1.25, "cell's_moment_μB": 1.0}, "cell 2": {"charge_correction_in_that_eV": 0.07, "film's_bonds_changed": {"broken": {"Sc–O": 4}, "made": {"Sc–O": 4}}, "neighbours_Å": "O 1.89, O 1.92, O 2.08, O 2.34", "guest's_Bader_charge_e": 0.77, "cell's_moment_μB": 1.0, "guest's_Hirshfeld_moment_μB": 0.29, "highest_filled_level": {"over_the_film's_valence_edge_eV": 2.45, "share_on_the_guest": 0.32}}}}}, "doubts": ["Some of these results are doubtful; see the notes after them."], "notes_on_the_results": {"doubts": ["At charge +1 in cell 1, in r²SCAN, r²SCAN+rVV10, PBEsol, HSE06 and DD-PBE0, an electron lies in the film, away from the guest."]}, "run_times": ["the guest's starting places, by geometry alone, 2 runs: 11 s each on 4 vCPUs (AMD EPYC 9755).", "relaxations with a learned potential, and not DFT, 12 runs (106 atoms): 6 to 14 s each on one shared H100.", "relaxations at each charge, in r²SCAN at the searches' cutoff, in our DFT code, 2 runs (106 atoms): 50 to 59 s each on one H100.", "relaxations at each charge, in r²SCAN at the searches' cutoff, in our DFT code, 6 runs (106 atoms): 212 to 750 s each on 4 vCPUs (AMD EPYC 9755).", "single points in r²SCAN, then r²SCAN+rVV10, then PBEsol, with the search for lower states, in our DFT code, 8 runs (105 to 106 atoms): 90 to 596 s each on 8 vCPUs (AMD EPYC, AMD EPYC 9755).", "single points in HSE06, then DD-PBE0, with the search for lower states, in our DFT code, 2 runs (105 atoms): 17 to 23 s each on one H200.", "relaxations of the film with the guest taken out, in r²SCAN at the searches' cutoff, in our DFT code, 4 runs (105 atoms): 173 to 336 s each on 4 vCPUs (AMD EPYC 9755).", "single points in r²SCAN, with the search for lower states, in our DFT code, 4 runs (105 atoms): 79 to 213 s each on 8 vCPUs (AMD EPYC 9755).", "single points in HSE06, then DD-PBE0, with the search for lower states, in our DFT code, 6 runs (106 atoms): 16 to 44 s each on one H100.", "the free atom in r²SCAN, in our DFT code (1 atoms): 19 s on 8 vCPUs (AMD EPYC).", "the free atom in r²SCAN+rVV10, in our DFT code (1 atoms): 18 s on 8 vCPUs (AMD EPYC).", "the free atom in PBEsol, in our DFT code (1 atoms): 8 s on 8 vCPUs (AMD EPYC).", "the free atom in HSE06, in our DFT code (1 atoms): 29 s on 8 vCPUs (AMD EPYC).", "the free atom in DD-PBE0, in our DFT code (1 atoms): 77 s on 8 vCPUs (Intel Xeon).", "the guest's own crystal, relaxed in r²SCAN, in our DFT code (2 atoms): 11 s on 8 vCPUs (AMD EPYC).", "the guest's own crystal, relaxed in r²SCAN+rVV10, in our DFT code (2 atoms): 12 s on 8 vCPUs (AMD EPYC).", "the guest's own crystal, relaxed in PBEsol, in our DFT code (2 atoms): 8 s on 8 vCPUs (AMD EPYC)."]}